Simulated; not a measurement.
{"formula": "SrYMgIn", "space_group": "P4mm", "property": "orbital make-up of the electronic states", "method": {"name": "r²SCAN, with Löwdin's projections of the states", "program": "our DFT code", "known_error": "In our tests on 61 crystals, our DFT code and VASP agreed within 0.05 eV on a centre and 1 point on a share nine times in ten, but another choice of orbitals often changes a share by 10 to 60% of itself, and typically moves a centre by 0.1 eV, or by 0.3 for an early metal's d and 0.7 for a metal's p."}, "notes": ["Our DFT code projects the states on free atoms' orbitals, made orthogonal by Löwdin's method, and our own script averages over energy, so counts and shares are approximate.", "A shell's centre is the mean energy of the middle 80% of its filled states, over all its element's atoms, and its marks are the means around their 10% and 90% points. Its count includes its share of the bonds, so a formally empty shell has one too.", "Energies are from the Fermi level, and states are counted down to −17 eV. A shell may have gaps between its marks, so its centre is a mean and needn't be a level. Weight in a distant band can pull a mark far out, and the centre too.", "Densities of states are of both spins, and are converged to about 5%, except beside narrow peaks and in dips. Those at the Fermi level are averaged over about 0.1 eV, so beside a steep edge they take in its tail.", "The rest of the states lies in shells that aren't named, such as most elements' outer s, or in no orbital, as between the atoms. Most metals' empty p shells aren't projected on, so their neighbours' counts and shares take in part of that weight.", "The empty d shell of Sr is projected on for the shares, and not for the counts.", "The d shells of Sr and Y are wide enough to take in part of the neighbours' states, so their weight in the filled states and at the Fermi level can be too high.", "These states are calculated without spin–orbit coupling, which would split In 5p."], "caution": "The crystal's structure or ground state is in some doubt; see the notes after the results.", "values": {"filled_shells": {"Y 4d": {"electrons_per_atom": 2.3, "centre_eV": -1.38, "lower_mark_eV": -4.1, "upper_mark_eV": -0.2}, "In 5s": {"electrons_per_atom": 1.4, "centre_eV": -5.41, "lower_mark_eV": -6.6, "upper_mark_eV": -2.7}, "In 5p": {"electrons_per_atom": 2.8, "centre_eV": -1.52, "lower_mark_eV": -3.7, "upper_mark_eV": -0.4}}, "states_at_the_fermi_level_per_eV_per_atom": 0.51, "mean_states_per_eV_per_atom_in_ranges_from_the_fermi_level": {"−1.5 to 0 eV": 0.71, "−0.3 to 0 eV": 0.63, "0 to 0.3 eV": 0.53, "0 to 1.5 eV": 0.73}, "shares_at_the_fermi_level_percent": {"Y 4d": 43, "Sr 4d": 21, "In 5p": 19, "In 5s": 2, "the rest": 15}, "states_at_the_fermi_level_per_eV_per_atom_of_its_element": {"Sr 4d": 0.44, "Y 4d": 0.87, "In 5s": 0.032, "In 5p": 0.39}}, "structure": {"cell": {"a": 3.939, "c": 7.895}, "sites": [["Sr", "1a", 0, 0, 0], ["Y", "1a", 0, 0, 0.4885], ["Mg", "1b", 0.5, 0.5, 0.7093], ["In", "1b", 0.5, 0.5, 0.2755]], "relaxed_in": "r²SCAN", "starting_structure": "a calculated one from the Alexandria database"}, "ground_state": {"method": "r²SCAN", "program": "our DFT code", "energy_above_hull_meV_per_atom": 58, "magnetic_order": "ferromagnetic", "kind_of_order_is_decided_in_this_method": false}, "notes_on_the_results": {"notes": ["Within 1.5 eV of the Fermi level the density of states, per eV and atom and averaged over about 0.1 eV, is highest (1.04) at the upper end of that range. Within 1.5 eV of the Fermi level it is lowest (0.38) at the lower end of that range.", "The remaining notes are on the crystal's structure and ground state.", "DFT often gives a metal weak moments that the real one lacks, so this one's may not be real."]}, "run_times": {"this_property": ["Our DFT code, r²SCAN single point with density of states, 4 runs (4 atoms, 2,601-point k-mesh for the density of states, spin-polarised): from 27 s (405 k-points) to 45 s (1,372 k-points) on 16 vCPUs (AMD EPYC), summing to 2.4 min.", "Of these, the runs added for the analysis of the shells (methods run: r²SCAN) used 19 vCPU-minutes.", "Of these, the runs added for the analysis of the Fermi level (methods run: r²SCAN) used 20 vCPU-minutes.", "A calculation may also rest on runs that weren't added for it."]}}